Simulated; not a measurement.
{"formula": "NiU3O10", "space_group": "P-1", "property": "electric field gradients and quadrupole couplings", "method": {"name": "r²SCAN+U (U = 2.4 eV on Ni and 1 eV on uranium)", "program": "our DFT code", "known_error": "In our tests on 74 crystals, none a known magnet or with a U, 83 quadrupole couplings lay typically 10% from the measured ones, but small ones can be far off, and in four salts with nearly degenerate d orbitals Fe's Mössbauer splittings were mostly 1.6 to 3 times too large."}, "notes": ["The gradients are for atoms at rest. Vzz is the tensor's principal value of largest size. A coupling is the size of eQVzz/h, for the isotope's tabulated quadrupole moment Q (Stone, IAEA, INDC(NDS)-0833, 2021). A site's number counts its element's sites in the structure's order.", "Spin–orbit coupling is left out, which can move the gradients at and beside U. In our tests it moved some heavy elements' by next to nothing, and Bi's in Bi₂Se₃ by over half.", "The gradient at Ni is less sure than the known error says. In our repeats of gradients over 0.3 × 10²¹ V/m² that passed our other checks, our DFT code's and VASP's sizes differed by over a quarter at 17 of 48 sites of Ni and 12 of 44 of Ir, against 4% of all others.", "The gradients are those of the magnetic state, whose order, uneven filling of the orbitals or slight distortion can give a site a gradient or an asymmetry that the structure's symmetry forbids. Where it makes a site's atoms differ, the largest is given. An NQR line leaves out the hyperfine field of that order, which would split it.", "The remaining notes are on the crystal's structure and ground state.", "In our tests on oxides of divalent Mn or Ni, the gap in r²SCAN with a U was mostly too narrow, by up to 1.8 eV.", "With spin–orbit coupling a gap in r²SCAN+U is usually too narrow, so it needn't be nearer the real one than the gap without.", "r²SCAN+U can choose the wrong magnetic order, or give one to a crystal that really has none."], "caution": "Some of these results are doubtful; see the notes after them.", "values": {"sites": {"Ni": {"Vzz_1e21_V_per_m2": 4.54, "asymmetry": 0.03, "isotope": "61Ni", "quadrupole_coupling_size_MHz": 17.8, "highest_NQR_line_MHz": 8.88}, "U1": {"Vzz_1e21_V_per_m2": null}, "U2": {"Vzz_1e21_V_per_m2": null}, "O1": {"Vzz_1e21_V_per_m2": 3.13, "asymmetry": 0.66, "Vzz_axis": "towards a neighbouring U", "isotope": "17O", "quadrupole_coupling_size_MHz": 1.94, "highest_NQR_line_MHz": 0.542}, "O2": {"Vzz_1e21_V_per_m2": 4.04, "asymmetry": 0.16, "Vzz_axis": "towards a neighbouring U", "isotope": "17O", "quadrupole_coupling_size_MHz": 2.5, "highest_NQR_line_MHz": 0.747}, "O3": {"Vzz_1e21_V_per_m2": 4.31, "asymmetry": 0.08, "Vzz_axis": "towards a neighbouring U", "isotope": "17O", "quadrupole_coupling_size_MHz": 2.67, "highest_NQR_line_MHz": 0.8}, "O4": {"Vzz_1e21_V_per_m2": -4.22, "asymmetry": 0.61, "Vzz_axis": "at 90° to its shortest bond (to Ni)", "isotope": "17O", "quadrupole_coupling_size_MHz": 2.61, "highest_NQR_line_MHz": 0.737}, "O5": {"Vzz_1e21_V_per_m2": -2.38, "asymmetry": 0.85, "Vzz_axis": "at 84° to its shortest bond (to U)", "isotope": "17O", "quadrupole_coupling_size_MHz": 1.47, "highest_NQR_line_MHz": 0.4}}}, "structure": {"cell": {"a": 5.497, "b": 5.554, "c": 7.569, "alpha": 70.76, "beta": 70.64, "gamma": 73.11}, "sites": [["Ni", "1a", 0, 0, 0], ["U", "1b", 0, 0, 0.5], ["U", "2i", 0.4717, 0.5526, 0.2265], ["O", "2i", 0.0881, 0.9196, 0.2524], ["O", "2i", 0.2265, 0.3334, 0.3513], ["O", "2i", 0.2869, 0.2356, 0.8715], ["O", "2i", 0.3088, 0.69, 0.9628], ["O", "2i", 0.3212, 0.7153, 0.531]], "relaxed_in": "r²SCAN+U (U = 2.4 eV on Ni and 1 eV on uranium)", "starting_structure": "a calculated one from the Open Quantum Materials Database"}, "ground_state": {"method": "r²SCAN+U", "program": "our DFT code", "energy_above_hull_meV_per_atom": 0, "magnetic_order": "antiferromagnetic"}, "notes_on_the_results": {"notes": ["In 10²¹ V/m², Vzz comes out as −37.9 (asymmetry 0.76) at U1 and +40.4 (asymmetry 0.66) at U2. That isn't given as a value, since the f shell may be partly filled, and this calculation can't be relied on for which of its orbitals are filled.", "By Löwdin's projections, O2's p orbital along the axis of Vzz holds 1.45 electrons, and the two across it 1.59 each on average; O3's p orbital along the axis of Vzz holds 1.47 electrons, and the two across it 1.57 each on average; O4's p orbital along the axis of Vzz holds 1.68 electrons, and the two across it 1.57 each on average. These counts move charge from anions to cations, so they compare only between sites with like neighbours, and to about 0.03 electron. In our tests an imbalance of under 0.2 electron followed the gradient poorly.", "Where the asymmetry is near 1, Vzz's sign and axis say little."]}, "run_times": {"this_property": ["Our DFT code, r²SCAN+U single point with electric field gradients (28 atoms, 120 k-points, spin-polarised): 3.1 min on 16 vCPUs (AMD EPYC).", "Our DFT code, r²SCAN+U single point (28 atoms, 120 k-points, spin-polarised): 2.6 min on 16 vCPUs (AMD EPYC).", "Together these used 91 vCPU-minutes."]}}